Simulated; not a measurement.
{"material": "Au(001) on RuO₂(100) (rutile structure)", "family": "metal films on metallic oxides", "design": {"metal": "Au(001)", "substrate": "RuO2(100)"}, "interface": "Au(001) on RuO₂(100) (rutile structure)", "metal_structure": "fcc", "model": "A clean film on a clean face, at 0 K. It is strained to a common cell with at least six of its atoms to a layer, and never to a smaller one or a multiple of that, even where the two lattices match, so it usually meets the face at many different sites. The work of adhesion is the work to part them, or twice the metal's surface energy if that is less. The contact angle follows from it by the Young–Dupré equation.", "method": "r²SCAN+rVV10 with PAW at 450 eV, in the DFT code. The learned potential PET-MAD searched for the face's reconstruction and the film's placing, and DFT relaxed the lowest that it found, with the ceramic's lower half held and the film's outer layers rigid. There is no dipole correction. Each material's crystal and surface energy, and an insulator's band edges, were calculated once beforehand, and aren't among this design's timed runs.", "check_against_measurements": {"summary": "No measurement of wetting was found for these crystals, so the values are unchecked. On insulating oxides and halides, the same method's changes were 0.73 J/m² off, against 0.84 for predicting none.", "properties": {}}, "caution": "Some of these results are doubtful; see the notes after them.", "work_of_adhesion_J_per_m2": 0.99, "work_to_part_J_per_m2": 0.99, "work_to_part_before_sides_relax_J_per_m2": 1.4, "work_to_part_by_PET_MAD_J_per_m2": 0.46, "given_back_as_sides_relax_J_per_m2": {"film": 0.16, "ceramic": 0.25}, "contact_angle_degrees": 107, "metal_surface_energy_J_per_m2": 1.39, "ceramic_surface_energy_mean_of_both_faces_J_per_m2": 2.04, "first_layer_above_highest_ceramic_atom_angstrom": 1.72, "first_layer_to_nearest_ceramic_atom": {"Au–O": {"least_angstrom": 2.11, "mean_angstrom": 2.44, "film_atoms": 10, "film_atoms_near_the_least": 7, "near_means_within_angstrom": 0.35}, "Au–Ru": {"least_angstrom": 2.85, "mean_angstrom": 3.16, "film_atoms": 10, "film_atoms_near_the_least": 7, "near_means_within_angstrom": 0.35}}, "in_the_top_angstrom_of_a_cell_of_the_bare_face": "1 O and 1 Ru", "area_angstrom2": 83.2, "film_principal_strains": [0.0156, -0.0256], "angle_as_laid_between_film_shortest_in_plane_bond_and_face_shortest_repeat_degrees": 17.7, "k_mesh": [3, 3, 1], "crystals": ["RuO₂ is indexed in P42/mnm, with a = 4.467 Å, c = 3.104 Å, as DFT relaxed it. It started from the Crystallography Open Database's entry 9007541, which PET-MAD relaxed first."], "structure_relaxed_by_PET_MAD": {"cell_angstrom": [[-8.934, 0.0, 0.0], [0.0, -9.311, 0.0], [0.0, 0.0, 27.783]], "elements": ["O", "O", "O", "O", "O", "O", "Ru", "Ru", "Ru", "Ru", "Ru", "Ru", "O", "O", "O", "O", "O", "O", "O", "O", "O", "O", "O", "O", "Ru", "Ru", "Ru", "Ru", "Ru", "Ru", "O", "O", "O", "O", "O", "O", "O", "O", "O", "O", "O", "O", "Ru", "Ru", "Ru", "Ru", "Ru", "Ru", "O", "O", "O", "O", "O", "O", "O", "O", "O", "O", "O", "O", "Ru", "Ru", "Ru", "Ru", "Ru", "Ru", "O", "O", "O", "O", "O", "O", "Au", "Au", "Au", "Au", "Au", "Au", "Au", "Au", "Au", "Au", "Au", "Au", "Au", "Au", "Au", "Au", "Au", "Au", "Au", "Au", "Au", "Au", "Au", "Au", "Au", "Au", "Au", "Au", "Au", "Au", "Au", "Au", "Au", "Au", "Au", "Au", "Au", "Au", "Au", "Au"], "positions_angstrom": [[-2.852, -6.206, 5.5], [-7.319, -6.206, 5.5], [-2.852, -3.102, 5.5], [-7.319, -3.102, 5.5], [-2.852, -9.31, 5.5], [-7.319, -9.31, 5.5], [-2.308, -4.654, 6.453], [-6.775, -4.654, 6.453], [-2.308, -1.551, 6.453], [-6.775, -1.551, 6.453], [-2.308, -7.758, 6.453], [-6.775, -7.758, 6.453], [-1.327, -6.207, 7.292], [-5.794, -6.207, 7.292], [-1.327, -3.103, 7.292], [-5.794, -3.103, 7.292], [-1.327, -9.311, 7.292], [-5.794, -9.311, 7.292], [-3.598, -4.655, 7.823], [-8.065, -4.655, 7.823], [-3.598, -1.552, 7.823], [-8.065, -1.552, 7.823], [-3.598, -7.759, 7.823], [-8.065, -7.759, 7.823], [0.0, -6.207, 8.686], [-4.467, -6.207, 8.686], [0.0, -3.104, 8.686], [-4.467, -3.104, 8.686], [0.0, -9.311, 8.686], [-4.467, -9.311, 8.686], [-0.869, -4.656, 9.564], [-5.336, -4.656, 9.564], [-0.869, -1.552, 9.564], [-5.336, -1.552, 9.564], [-0.869, -7.76, 9.564], [-5.336, -7.76, 9.564], [-3.124, -6.205, 10.105], [-7.574, -6.22, 10.08], [-3.125, -3.097, 10.106], [-7.573, -3.112, 10.077], [-3.125, 0.003, 10.11], [-7.573, -0.002, 10.082], [-2.241, -4.651, 10.976], [-6.687, -4.669, 10.939], [-2.236, -1.543, 10.981], [-6.681, -1.555, 10.938], [-2.24, -7.754, 10.982], [-6.684, -7.768, 10.952], [-1.371, -6.212, 11.834], [-5.802, -6.205, 11.78], [-1.358, -3.107, 11.812], [-5.81, -3.101, 11.781], [-1.351, -9.309, 11.835], [-5.798, -9.31, 11.797], [-3.569, -4.617, 12.424], [-8.039, -4.715, 12.336], [-3.553, -1.526, 12.451], [-8.029, -1.592, 12.314], [-3.569, -7.716, 12.427], [-8.029, -7.794, 12.362], [-0.043, -6.256, 13.156], [-4.539, -6.159, 13.209], [-0.021, -3.158, 13.108], [-4.548, -3.069, 13.199], [-0.003, -9.365, 13.14], [-4.521, -9.267, 13.233], [-0.756, -4.686, 14.077], [-5.439, -4.601, 14.017], [-0.68, -1.637, 14.083], [-5.38, -1.518, 14.046], [-0.737, -7.851, 14.189], [-5.39, -7.7, 14.005], [-12.027, -5.967, 15.815], [-9.2, -5.264, 16.093], [-6.564, -4.254, 15.958], [-12.717, -3.35, 15.997], [-11.421, -8.574, 15.444], [-8.279, -8.108, 16.017], [-5.689, -7.072, 16.096], [-10.397, -1.865, 16.047], [-7.428, -10.821, 16.058], [-13.619, -9.974, 16.091], [-13.691, -5.262, 18.122], [-11.006, -4.268, 18.089], [-8.362, -3.332, 18.036], [-5.671, -2.477, 18.128], [-12.755, -8.058, 18.04], [-10.165, -7.064, 18.05], [-7.468, -6.138, 18.109], [-11.921, -10.81, 18.217], [-9.24, -9.803, 18.156], [-6.55, -8.943, 18.112], [-11.908, -6.155, 20.233], [-9.228, -5.224, 20.233], [-6.547, -4.293, 20.233], [-12.801, -3.362, 20.233], [-11.014, -8.948, 20.233], [-8.334, -8.017, 20.233], [-5.654, -7.086, 20.233], [-10.121, -2.43, 20.233], [-7.441, -10.811, 20.233], [-13.694, -9.88, 20.233], [-13.694, -5.224, 22.283], [-11.014, -4.293, 22.283], [-8.334, -3.362, 22.283], [-5.654, -2.43, 22.283], [-12.801, -8.017, 22.283], [-10.121, -7.086, 22.283], [-7.441, -6.155, 22.283], [-11.908, -10.811, 22.283], [-9.228, -9.88, 22.283], [-6.547, -8.948, 22.283]]}, "structure_relaxed_by_DFT": {"cell_angstrom": [[-8.934, 0.0, 0.0], [0.0, -9.311, 0.0], [0.0, 0.0, 27.783]], "elements": ["O", "O", "O", "O", "O", "O", "Ru", "Ru", "Ru", "Ru", "Ru", "Ru", "O", "O", "O", "O", "O", "O", "O", "O", "O", "O", "O", "O", "Ru", "Ru", "Ru", "Ru", "Ru", "Ru", "O", "O", "O", "O", "O", "O", "O", "O", "O", "O", "O", "O", "Ru", "Ru", "Ru", "Ru", "Ru", "Ru", "O", "O", "O", "O", "O", "O", "O", "O", "O", "O", "O", "O", "Ru", "Ru", "Ru", "Ru", "Ru", "Ru", "O", "O", "O", "O", "O", "O", "Au", "Au", "Au", "Au", "Au", "Au", "Au", "Au", "Au", "Au", "Au", "Au", "Au", "Au", "Au", "Au", "Au", "Au", "Au", "Au", "Au", "Au", "Au", "Au", "Au", "Au", "Au", "Au", "Au", "Au", "Au", "Au", "Au", "Au", "Au", "Au", "Au", "Au", "Au", "Au"], "positions_angstrom": [[-2.852, -6.206, 5.5], [-7.319, -6.206, 5.5], [-2.852, -3.102, 5.5], [-7.319, -3.102, 5.5], [-2.852, -9.31, 5.5], [-7.319, -9.31, 5.5], [-2.308, -4.654, 6.453], [-6.775, -4.654, 6.453], [-2.308, -1.551, 6.453], [-6.775, -1.551, 6.453], [-2.308, -7.758, 6.453], [-6.775, -7.758, 6.453], [-1.327, -6.207, 7.292], [-5.794, -6.207, 7.292], [-1.327, -3.103, 7.292], [-5.794, -3.103, 7.292], [-1.327, -9.311, 7.292], [-5.794, -9.311, 7.292], [-3.598, -4.655, 7.823], [-8.065, -4.655, 7.823], [-3.598, -1.552, 7.823], [-8.065, -1.552, 7.823], [-3.598, -7.759, 7.823], [-8.065, -7.759, 7.823], [0.0, -6.207, 8.686], [-4.467, -6.207, 8.686], [0.0, -3.104, 8.686], [-4.467, -3.104, 8.686], [0.0, -9.311, 8.686], [-4.467, -9.311, 8.686], [-0.869, -4.656, 9.564], [-5.336, -4.656, 9.564], [-0.869, -1.552, 9.564], [-5.336, -1.552, 9.564], [-0.869, -7.76, 9.564], [-5.336, -7.76, 9.564], [-3.126, -6.202, 10.093], [-7.575, -6.218, 10.067], [-3.126, -3.097, 10.097], [-7.577, -3.111, 10.068], [-3.129, 0.001, 10.101], [-7.576, -0.001, 10.069], [-2.24, -4.651, 10.962], [-6.69, -4.668, 10.935], [-2.235, -1.545, 10.969], [-6.685, -1.556, 10.931], [-2.245, -7.754, 10.968], [-6.682, -7.766, 10.94], [-1.356, -6.214, 11.786], [-5.797, -6.203, 11.748], [-1.343, -3.106, 11.78], [-5.809, -3.103, 11.754], [-1.341, -9.311, 11.796], [-5.794, -9.314, 11.752], [-3.541, -4.623, 12.405], [-8.032, -4.715, 12.322], [-3.536, -1.527, 12.424], [-8.007, -1.59, 12.312], [-3.556, -7.716, 12.399], [-8.003, -7.788, 12.355], [-0.053, -6.26, 13.134], [-4.542, -6.154, 13.187], [-0.01, -3.162, 13.104], [-4.548, -3.075, 13.172], [-0.001, -9.353, 13.126], [-4.529, -9.273, 13.179], [-0.811, -4.689, 14.017], [-5.483, -4.6, 13.966], [-0.713, -1.631, 14.013], [-5.382, -1.504, 13.993], [-0.791, -7.857, 14.153], [-5.399, -7.709, 13.948], [-12.028, -5.953, 15.725], [-9.215, -5.318, 16.011], [-6.66, -4.179, 15.821], [-12.781, -3.355, 15.92], [-11.477, -8.571, 15.386], [-8.259, -8.093, 15.901], [-5.691, -7.025, 16.019], [-10.487, -1.871, 15.934], [-7.491, -10.787, 15.93], [-13.661, -9.98, 16.069], [-13.716, -5.234, 17.986], [-11.028, -4.283, 17.954], [-8.404, -3.324, 17.896], [-5.722, -2.49, 17.999], [-12.782, -8.028, 17.951], [-10.176, -7.093, 17.927], [-7.478, -6.126, 17.992], [-11.952, -10.819, 18.108], [-9.26, -9.812, 18.004], [-6.573, -8.935, 17.993], [-11.932, -6.161, 20.062], [-9.252, -5.23, 20.062], [-6.572, -4.299, 20.062], [-12.826, -3.368, 20.062], [-11.039, -8.954, 20.062], [-8.359, -8.023, 20.062], [-5.679, -7.092, 20.062], [-10.146, -2.436, 20.062], [-7.466, -10.817, 20.062], [-13.719, -9.886, 20.062], [-13.719, -5.23, 22.112], [-11.039, -4.299, 22.112], [-8.359, -3.368, 22.112], [-5.679, -2.436, 22.112], [-12.826, -8.023, 22.112], [-10.146, -7.092, 22.112], [-7.466, -6.161, 22.112], [-11.933, -10.817, 22.112], [-9.252, -9.886, 22.112], [-6.572, -8.954, 22.112]]}, "notes_on_the_results": {"known_limit": "There is no Hubbard U, and no spin unless the metal is a magnet, so the oxide's metal ions at the cut face may be poorly described. "}, "run_times": ["search of a film's placings with PET-MAD (112 atoms): 72 s on 16 vCPUs (AMD EPYC).", "r²SCAN+rVV10 relaxation of a slab, 5 runs (40 to 112 atoms): 32 to 1,255 s each on 16 vCPUs (AMD EPYC, Intel Xeon)."]}